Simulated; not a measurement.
{"formula": "YMg5Au6", "space_group": "P2/m", "property": "optical response and colour of a metal", "method": {"name": "r²SCAN", "program": "dft", "known_error": "In our tests on 21 metals, its reflectance near 633 nm missed the measured one by 4 percentage points in the median, but by 19 to 28 in copper, TiN and AuAl₂, and in an earlier test by 38 in VN."}, "notes": ["The spectrum is that of independent particles, without local fields or spin–orbit coupling. The free electrons' damping isn't calculated, but taken as 0.1 eV. The transitions between bands are smeared by 0.1 eV, and their lifetimes, which would smooth peaks and dips, are left out.", "A reflectance is a flat surface's at normal incidence, and the colour is that of its mirror reflection in daylight. They and ε are means over polarisations. The film is free-standing and has that mean ε, and the sunlight is AM1.5G. The sphere is far smaller than the wavelength, and a value for a range is a mean over photon energy.", "r²SCAN puts the filled d bands of Au too high, so any transitions from them begin too low, in a true metal by some tenths of an eV.", "The lowest plasmon is taken as the first energy at which ε₁ rises through zero with an ε₂ under 2, or under 5 if that zero is sharp. The strongest peak of energy loss can lie far higher. Over 8 eV ε₁ often grazes zero, so the plasmon can be many eV wide, and another zero could have counted. Its energy hasn't been tested against measurement."], "values": {"unscreened_plasma_energy_of_free_electrons_eV": 6.22, "least_unscreened_plasma_energy_over_polarisations_eV": 5.68, "polarisation_of_plasmon_and_onset": "in the direction in which the crystal conducts best", "lowest_plasmon_eV": 10.35, "interband_onset_eV": null, "reflectance_percent": {"450 nm": 76, "550 nm": 82, "633 nm": 83, "650 nm": 83}, "permittivity_at_633_nm": {"ε1": -23, "ε2": 13}, "interband_ε2": {"0.5 eV": 114, "0.75 eV": 73, "1 eV": 54, "1.25 eV": 29, "1.5 eV": 22, "2 eV": 11, "3 eV": 4.3, "5 eV": 3.8}, "plasmonic_quality_−ε1/ε2_at_633_nm": 1.8, "colour_CIELAB": {"L*": 92, "a*": -1, "b*": 4, "C*": 4}, "sunlight_absorbed_by_an_opaque_piece_percent": 18, "daylight_through_a_10_nm_film_percent": 30, "width_of_hyperbolic_range_eV": 0.0, "absorption_of_a_small_sphere_in_water_um2_per_um3": {"400 to 700 nm": 16, "700 to 1350 nm": 2.2}, "mean_interband_ε2_from_800_to_2500_nm": 53}, "structure": {"cell": {"a": 4.723, "b": 6.715, "c": 7.426, "beta": 108.32}, "sites": [["Y", "1a", 0, 0, 0], ["Mg", "1b", 0, 0.5, 0], ["Mg", "2m", 0.3281, 0, 0.6585], ["Mg", "2n", 0.3353, 0.5, 0.6745], ["Au", "2j", 0.5, 0.2641, 0], ["Au", "4o", 0.1742, 0.2621, 0.3434]], "relaxed_in": "r²SCAN", "starting_structure": "a calculated one from the Alexandria database"}, "ground_state": {"method": "r²SCAN", "program": "dft", "energy_above_hull_meV_per_atom": 28, "magnetic_order": "none"}, "notes_on_the_results": {"notes": ["The free electrons' plasma energy is 6.22 eV (6.6 along b, 6.4 along a and 5.7 perpendicular to the ab plane). The plasmon is given for light polarised in the direction in which the crystal conducts best. That polarisation's ε₁ first rises through zero at 7.50 eV, but with an ε₂ of 2.8 that is too damped to count as a plasmon. With such a loss a zero counts only if its width is under a fifth of its energy, and this one's is 5.85 eV. The lowest zero that is sharp, or has little loss, is the plasmon at 10.35 eV.", "Up to 8 eV, the mean ε₂ of the transitions between bands has a local peak of 4.1 at 5.4 eV. For light polarised in the direction in which the crystal conducts best, the ε₂ of the transitions between bands is already over 1 at 0.3 eV, the lowest energy that is looked at, so no onset is given. A clear window, in which it stays under 1 just above the plasmon, is looked for only where the plasmon lies under 5 eV.", "At 633 nm, depending on the polarisation, the reflectance runs from 81 to 87%, a contrast of 6 points.", "Between 0.5 and 5 eV, a small sphere of it in water absorbs with its most prominent peak at 3.64 eV, where its cross-section for each volume is 113 μm² per μm³ and ε is −3.9 + 2.9i for the polarisation that absorbs most. The sphere's plasmon needs ε₁ near −3.5 and a small ε₂.", "From 7.50 eV to 7.85 eV, ε₁ is negative for one polarisation and positive for another. But to count as hyperbolic it has to be larger in size than ε₂ in both, and no such range is 0.05 eV wide. Within that stretch it comes nearest at 7.72 eV, where ε is −0.46 + 2.8i along a and 0.15 + 2.6i perpendicular to the ab plane.", "The remaining notes are on the crystal's structure and ground state.", "The crystal's structure is within 0.1 Å of space group Cmmm."]}, "run_times": {"this_property": ["r²SCAN single point with independent-particle optics (12 atoms, 270 k-points, 71 empty bands): 46 min on 16 vCPUs (AMD EPYC)."]}}